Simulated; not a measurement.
{"formula": "MgH2", "space_group": "P4_2/mnm", "property": "the band gap in LAK, TASK, mTASK or HLE17, semilocal stand-ins for a hybrid", "method": {"name": "a meta-GGA made for gaps, starting from the crystal as relaxed in r²SCAN", "program": "VASP 6.6.1", "settings": {"functional": "HLE17"}, "run_in": "HLE17", "in_general": "Each meta-GGA is self-consistent on the ground state's structure and magnetic order, without spin–orbit coupling. In our tests against measured gaps, mean errors for s–p semiconductors and wide-gap insulators were: TASK +0.1 and −0.5 eV, mTASK +0.4 and +0.5, LAK −0.2 and −2.4, HLE17 −0.3 and −1.7, and r²SCAN −0.6 and −2.5. All were low for oxides with empty d shells, and TASK averaged −0.7 in oxides and fluorides. VASP gives the levels, and our own scripts find the band edges. Any check in GPAW calls Libxc through a wrapper of our own for LAK and HLE17, and makes some of its PAW files afresh.", "caveats": ["HLE17's authors scaled its exchange and correlation empirically, partly to match semiconductors' measured band gaps, and this crystal may have been among those used."]}, "structure": {"cell": {"a": 4.484, "c": 2.997}, "sites": [["Mg", "2a", 0, 0, 0], ["H", "4f", 0.3047, 0.3047, 0]], "relaxed_in": "r²SCAN", "starting_structure": "a measured one from the Crystallography Open Database"}, "values": {"band_gap_in_HLE17_in_eV": 5.43, "excess_of_the_least_direct_gap_over_the_band_gap_in_HLE17_in_eV": 0.72}, "notes_on_the_results": {"notes": ["Band gap in HLE17, by VASP, on the structure that r²SCAN gave: 5.43 eV, indirect, from a point near k = (0.14, 0.14, 0) to a point near k = (0.4, 0.4, 0.5). The least direct gap is 6.15 eV, at a point near k = (0.36, 0.36, 0.5). Here k is in the reciprocal axes of the conventional cell.", "Band gap in r²SCAN itself, by our DFT code in the ground state: 4.38 eV, indirect, from a point near k = (0.14, 0.14, 0.04) to a point near k = (0.4, 0.4, 0.5)."]}, "run_times": {"this_calculation": ["VASP, HLE17 ground state and band-edge search (6 atoms, 144 k-points): 68 s on 16 vCPUs (AMD EPYC)."]}}